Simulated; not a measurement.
{"title": "On bare Cu₂O(111), TiCl₄ converts the oxide: one Cu atom leaves with Cl ligands, and the rest of the reagent stays", "sort": "conversion", "process": "A model of a step in thermal atomic layer etching. Materials and reagents are varied systematically, so this pair needn't be a known or workable etch.", "surface": "bare Cu₂O(111). The reacting atom is one of the top Cu atoms, chosen for its low coordination. It starts with 1 O as neighbours.", "notation": "Each energy is that of its equation's right side less the left, so it's negative where energy is released. What isn't in square brackets is a gas.", "series": [{"series": "On oxides, TiCl₄ converts the oxide: a metal atom leaves with Cl ligands, and the rest of the reagent stays", "what_changes": "the surface", "here": "bare Cu₂O(111)"}, {"series": "On bare Cu₂O(111), a reagent converts the oxide: one Cu atom leaves with Cl ligands, and the rest of the reagent stays", "what_changes": "the reagent", "here": "TiCl₄"}, {"series": "On bare Cu₂O(111), MCl₄ converts the oxide: one Cu atom leaves with Cl ligands, and the rest of the reagent stays", "what_changes": "the central atom M", "here": "Ti"}], "method": {"slab": "The slab was cut from the bulk crystal, with 4 trilayers, of which the lowest 2 are held. Its back is bare and relaxed. A search with a learned potential then led to a lower form of its top, which DFT confirmed and relaxed. For this record DFT relaxed all but the 48 held atoms of the slab's 96 (Cu₆₄O₃₂), in a periodic cell of 11.96 by 11.96 Å at 120° (1.24 nm²) that is 27.5 Å high.", "dft": "Plane-wave PAW DFT in our DFT code, with a cutoff of 570 eV (around which the plane waves fade out), the Γ point alone, Gaussian smearing of 0.02 eV and a dipole correction. Each gas is one molecule in a box, at the same cutoff. Structures were converged on r²SCAN+rVV10's own forces, to 0.03 eV/Å unless a doubt says otherwise, by our optimiser, in which a learned potential only chooses the next point. Each energy is then a single point with a search for lower electronic states, magnetic ones included. The values in HSE06-D3(BJ), rev-vdW-DF2 and RPBE are such single points on r²SCAN+rVV10's structures, and not those methods' own minima or saddles. RPBE has no dispersion term, so can put a state that dispersion binds, as it does a large adsorbed molecule, far too high.", "search": "Each changed surface was searched with the potential PET-MAD-S 1.6, learned from r²SCAN without spin, with D3(BJ) added, in 432 relaxations from random starts, short hot dynamics, ligands placed anew and hops of anions. Only forms in which every ligand is whole and bonded to some metal atom or the new centre, and no other metal atom has moved by over 1.6 Å, were counted. Those counts include a deeper search, from new starts and with more moves of anions, for the surface with 1 Ti in place of its Cu atom, and 3 Cl adsorbed. Molecules' shapes and spins were searched with the learned potential OrbMol-v2. DFT relaxed the lowest one or few of each, and its own lowest is given. A lower form may exist."}, "known_errors": ["This sort of step hasn't been checked against measurements on surfaces.", "A search with twice the effort and another seed led DFT to a form of one of the changed surfaces over 0.1 eV lower in 11 of 46 repeated cases (by up to 1.33 eV). Those repeats were made without any deeper search. On halides, slabs with 1.5 to 2.1 times the atoms changed 12 cases' energies by 0.076 eV on average (2.1% of their mean size), and by at most 0.22. VASP, on the same structures and where it found the same total moments, changed 26 cases' energies by 0.035 eV on average (1.3% of their mean size), and by at most 0.18. A finer k-mesh changed 24 cases' energies by 0.007 eV on average (0.2% of their mean size), and by at most 0.08.", "With two or more ligands on the atom, one search alone can miss a far lower form. ", "Molecules and crystals passed our check of the changes between like cases, against measured or tabulated enthalpies, which include the vibrations that these energies lack. r²SCAN+rVV10's mean errors, with their shares of the enthalpies' mean size, were 0.17 eV (5%) for 19 sublimations of halides, 0.10 eV (9%) for 13 gaseous dimers and adducts, 0.31 eV (33%) for 9 gas reactions that each exchange two to four F for Cl (half of it from InF₃ alone) and 0.33 eV (35%) for 4 reactions that form gaseous acetylacetonates. In the first two groups its values mostly lie above the enthalpies. On r²SCAN+rVV10's structures the four shares were 4, 8, 50 and 52% in HSE06-D3(BJ); 11, 10, 39 and 46% in rev-vdW-DF2; 43, 42, 41 and 53% in RPBE; 4, 5, 35 and 24% in ωB97M-V.", "Energies are electronic ones, extrapolated to no smearing, with no zero-point, thermal or entropy terms and no spin–orbit coupling. They hold for this slab and coverage, and the slab's size wasn't varied for this case.", "These are differences between minima. No barrier was calculated, nor any decomposition of the ligands, and each gas is the one written molecule, though some would condense or form larger ones.", "A conversion counts from the free reagent and the bare surface, so it includes the binding of all that stays. The merely adsorbed reagent may lie far lower, so a negative value doesn't show that the oxide is etched."], "doubts": ["This is the stoichiometric face, whose singly bonded Cu atoms move easily. A face without them may be more stable, and wasn't tried."], "values": [{"quantity": "energy of the conversion", "definition": "[the starting surface] + TiCl₄ → [the surface with 1 Ti in place of its Cu atom, and 3 Cl adsorbed] + CuCl", "eV": {"r²SCAN+rVV10": -1.16, "HSE06-D3(BJ)": -2.12, "rev-vdW-DF2": -1.14, "RPBE": -0.54}, "agreement": "The 3 methods with dispersion agree on the sign, and span 0.98 eV, or 84% of r²SCAN+rVV10's value. RPBE, without dispersion, has the same sign as r²SCAN+rVV10."}], "notes": ["In the search for the surface with 1 Ti in place of its Cu atom, and 3 Cl adsorbed, the learned potential met a form 0.81 eV below its own lowest, in which the surface rebuilt itself, and which DFT didn't calculate. That form was passed over, so the state may be metastable."], "states": {"about": "All of these are r²SCAN+rVV10's, unless a key names another method. An atom's number is its place in the cell, and a bonded neighbour is any atom within about 1.3 times the sum of the covalent radii. A slab's gap and edges are those of the whole thin slab at its k-points, surface states and underside included, so they aren't the material's own. Where a molecule has no bound empty level, its LUMO is a state of its box. The dipole is the whole cell's, and is positive where its positive end is on top. Numbers differ from state to state. Positions are those of the reacting atom, its ligands and their bonded neighbours, or of the atoms around a vacancy, with the vacuum along +z.", "each": [{"state": "the starting surface", "formula": "Cu₆₄O₃₂", "bonded_neighbours_Å": {"Cu80": "O72 1.89, Cu81 2.40, Cu87 2.43, Cu61 2.48, Cu90 2.52"}, "bonds_that_tie_it_to_the_surface_Å": {"Cu80": [1.89]}, "bader_charges_e": {"Cu80": 0.33}, "gap_eV": {"r²SCAN+rVV10": 0.86, "HSE06-D3(BJ)": 2.01}, "band_edges_from_the_vacuum_eV": {"r²SCAN+rVV10": {"highest_filled": -5.03, "lowest_empty": -4.17}, "HSE06-D3(BJ)": {"highest_filled": -5.62, "lowest_empty": -3.61}}, "dipole_e_Å": 0.13, "positions_Å": "Cu61 1.25 4.76 11.30; O72 2.68 5.70 12.08; Cu80 2.26 4.59 13.55; Cu81 1.13 2.50 13.93; Cu87 3.98 2.90 13.88; Cu90 -0.21 4.98 13.88"}, {"state": "TiCl₄", "formula": "TiCl₄", "bonded_neighbours_Å": {"Ti1": "Cl3 2.17, Cl4 2.17, Cl5 2.17, Cl2 2.17"}, "bader_charges_e": {"Ti1": 2.03, "Cl5": -0.51}}, {"state": "the surface with 1 Ti in place of its Cu atom, and 3 Cl adsorbed", "formula": "Cu₆₃TiO₃₂Cl₃", "other_starts_relaxed_by_dft_lie_higher_by_eV": [0.1], "bonded_neighbours_Å": {"Ti96": "O92 1.80, O72 1.89, O73 1.89, Cl98 2.22"}, "bonds_that_tie_it_to_the_surface_Å": {"Ti96": [1.8, 1.89, 1.89]}, "ligands'_bonds_to_metal_atoms_Å": ["Cl: Cl97–Cu77 2.17, Cl97–Cu80 2.12", "Cl: Cl98–Ti96 2.22", "Cl: Cl99–Cu78 2.17, Cl99–Cu89 2.17"], "bader_charges_e": {"Ti96": 2.08, "Cl97": -0.51, "Cl98": -0.6, "Cl99": -0.53, "sum over the ligands": -1.64}, "gap_eV": {"r²SCAN+rVV10": 0.81, "HSE06-D3(BJ)": 1.88}, "band_edges_from_the_vacuum_eV": {"r²SCAN+rVV10": {"highest_filled": -5.42, "lowest_empty": -4.6}, "HSE06-D3(BJ)": {"highest_filled": -6.06, "lowest_empty": -4.18}}, "dipole_e_Å": -0.22, "positions_Å": "O72 2.58 5.43 12.42; O73 2.62 2.49 13.53; Cu77 -0.22 0.23 13.91; Cu78 -3.31 5.25 13.78; Cu80 0.15 2.44 15.11; Cu89 -1.08 5.97 14.48; O92 0.26 4.03 14.10; Ti96 2.02 4.26 13.80; Cl97 -0.05 0.55 16.05; Cl98 2.86 5.21 15.64; Cl99 -2.53 5.03 15.80"}, {"state": "CuCl", "formula": "CuCl", "bonded_neighbours_Å": {"Cu1": "Cl2 2.02"}, "bader_charges_e": {"Cu1": 0.53, "Cl2": -0.53}, "homo_lumo_gap_eV": {"r²SCAN+rVV10": 2.47, "HSE06-D3(BJ)": 3.8}, "positions_Å": "Cu1 7.72 8.76 8.61; Cl2 8.28 7.24 7.40"}]}, "run_times": ["r²SCAN+rVV10 relaxation in our DFT code, with the learned potential PET-MAD choosing the steps, 6 runs (96 to 99 atoms): 47 to 207 s each on 16 vCPUs (AMD EPYC, Intel Xeon).", "r²SCAN+rVV10 single point in our DFT code, with a search for lower electronic states, 6 runs (96 to 99 atoms): 129 to 507 s each on 16 vCPUs (AMD EPYC, Intel Xeon).", "search for low forms with the learned potential PET-MAD and D3(BJ), 4 runs (96 to 99 atoms): 1,378 to 2,227 s each on 16 vCPUs (AMD EPYC, Intel Xeon).", "search for low forms with the learned potential PET-MAD and D3(BJ) (96 atoms): 1,733 s on 32 vCPUs (AMD EPYC).", "rev-vdW-DF2 single point in our DFT code, with a search for lower electronic states, 2 runs (96 to 99 atoms): 81 to 203 s each on 16 vCPUs (AMD EPYC, Intel Xeon).", "RPBE single point in our DFT code, with a search for lower electronic states, 2 runs (96 to 99 atoms): 39 to 65 s each on 16 vCPUs (AMD EPYC).", "HSE06-D3(BJ) single point in our DFT code, with a search for lower electronic states, 2 runs (96 to 99 atoms): 20 to 25 s each on one H200.", "search for a molecule's low forms with the learned potential OrbMol-v2, 2 runs (2 to 5 atoms): 14 to 16 s each on 8 vCPUs (AMD EPYC).", "r²SCAN+rVV10 relaxation of a molecule in our DFT code, with the learned potential OrbMol-v2 choosing the steps, 2 runs (2 to 5 atoms): 15 s each on 16 vCPUs (AMD EPYC).", "r²SCAN+rVV10 single point of a molecule in our DFT code, with a search for lower electronic states, 2 runs (2 to 5 atoms): 44 to 54 s each on 8 vCPUs (AMD EPYC).", "rev-vdW-DF2 single point of a molecule in our DFT code, with a search for lower electronic states, 2 runs (2 to 5 atoms): 27 s each on 8 vCPUs (AMD EPYC).", "RPBE single point of a molecule in our DFT code, with a search for lower electronic states, 2 runs (2 to 5 atoms): 11 to 12 s each on 8 vCPUs (AMD EPYC).", "HSE06-D3(BJ) single point of a molecule in our DFT code, with a search for lower electronic states (5 atoms): 10 s on one H100.", "ωB97M-V single point of a molecule in our DFT code, with a search for lower electronic states (5 atoms): 16 s on one H200.", "HSE06-D3(BJ) single point of a molecule in our DFT code, with a search for lower electronic states (2 atoms): 31 s on 8 vCPUs (AMD EPYC).", "ωB97M-V single point of a molecule in our DFT code, with a search for lower electronic states (2 atoms): 79 s on 8 vCPUs (AMD EPYC)."]}